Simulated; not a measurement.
{"formula": "Pd7O8", "space_group": "Pm-3", "property": "optical response and colour of a metal", "method": {"name": "r²SCAN", "program": "dft", "known_error": "In our tests on 21 metals, its reflectance near 633 nm missed the measured one by 4 percentage points in the median, but by 19 to 28 in copper, TiN and AuAl₂, and in an earlier test by 38 in VN."}, "notes": ["The spectrum is that of independent particles, without local fields or spin–orbit coupling. The free electrons' damping isn't calculated, but taken as 0.1 eV. The transitions between bands are smeared by 0.1 eV, and their lifetimes, which would smooth peaks and dips, are left out.", "A reflectance is a flat surface's at normal incidence, and the colour is that of its mirror reflection in daylight. They and ε are means over polarisations. The film is free-standing and has that mean ε, and the sunlight is AM1.5G. The sphere is far smaller than the wavelength, and a value for a range is a mean over photon energy.", "These are the figures of the magnetic order that is given, and can change much with that order. The plasma energy and colour can be far off if the moments are false.", "The lowest plasmon is taken as the first energy at which ε₁ rises through zero with an ε₂ under 2, or under 5 if that zero is sharp.", "The remaining notes are on the crystal's structure and ground state.", "Without a U, r²SCAN can turn an insulating oxide or halide with moments into a metal.", "r²SCAN can give a metal moments that are too large, or that the real one lacks, and can choose the wrong order."], "structure": {"cell": {"a": 5.673}, "sites": [["Pd", "1a", 0, 0, 0], ["Pd", "6f", 0.2529, 0, 0.5], ["O", "8i", 0.2361, 0.2361, 0.2361]], "relaxed_in": "r²SCAN", "starting_structure": "a calculated one from the Materials Project"}, "values": {"unscreened_plasma_energy_of_free_electrons_eV": 2.45, "lowest_plasmon_eV": null, "interband_onset_eV": null, "reflectance_percent": {"450 nm": 39, "550 nm": 48, "633 nm": 46, "650 nm": 46}, "permittivity_at_633_nm": {"ε1": 8.5, "ε2": 17}, "interband_ε2": {"0.5 eV": 6.5, "0.75 eV": 15, "1 eV": 7.2, "1.25 eV": 9.9, "1.5 eV": 13, "2 eV": 18, "3 eV": 8.8, "5 eV": 2.9}, "colour_CIELAB": {"L*": 75, "a*": -1, "b*": 8, "C*": 8}, "sunlight_absorbed_by_an_opaque_piece_percent": 57, "daylight_through_a_10_nm_film_percent": 29, "absorption_of_a_small_sphere_in_water_um2_per_um3": {"400 to 700 nm": 18, "700 to 1350 nm": 4.6}, "mean_interband_ε2_from_800_to_2500_nm": 10}, "ground_state": {"method": "r²SCAN", "program": "dft", "energy_above_hull_meV_per_atom": 73, "magnetic_order": "ferromagnetic"}, "notes_on_the_results": {"notes": ["The mean ε₁ first rises through zero at 0.54 eV, but with an ε₂ of 11 that is too damped to count as a plasmon. The mean ε has no plasmon up to 24 eV.", "Up to 8 eV, the mean ε₂ of the transitions between bands has local peaks of 15 at 0.7 eV, 19 at 2.0 eV and 5.4 at 6.4 eV. It is already over 1 at 0.3 eV, the lowest energy that is looked at, so no onset is given.", "Between 0.5 and 5 eV, a small sphere of it in water absorbs with its most prominent peak at 4.68 eV, where its cross-section for each volume is 69 μm² per μm³ and ε is 0.10 + 4.1i. The sphere's plasmon needs ε₁ near −3.5 and a small ε₂."]}, "run_times": {"this_property": ["r²SCAN single point with independent-particle optics (15 atoms, 432 k-points, 183 bands, k·p interpolation between the k-points, spin-polarised): 53 s on 16 vCPUs (Intel Xeon)."]}}